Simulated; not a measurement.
{"formula": "Ca2MnPd3Sb4", "space_group": "P-4m2", "property": "relaxed structure and formation energy", "method": {"name": "r²SCAN", "program": "dft", "known_error": "On magnetic metals in our tests, it missed measured formation enthalpies by 0.08 eV per atom and volumes by 2% on average. Its competing phases and elements may have used any of our builds. Put on one zero, their energies agreed within 0.13 meV per atom in nine of ten, but about one magnetic run in fifty ended in another state."}, "notes": ["A learned potential took the relaxation's first steps, and DFT finished it. No distortion of lower symmetry was looked for, except any that an order of spins or orbitals brings, so the crystal may be unstable against one.", "The values with spin–orbit coupling rest on a further run, with no atom moved and the spins started along c. All the others leave it out.", "The hull is built from a list of measured and predicted phases of these elements, in the same method. Most of those were relaxed by a learned potential and then loosely by DFT, which in a few left the potential's cell as it was.", "In our tests the cohesive energies of 22 transition metals missed by 0.4 eV per atom on average, and a compound carries its elements' errors in proportion.", "The states at the Fermi level are averaged over about 0.1 eV.", "A label such as Pd1 counts that element's sites, in the structure's order.", "Our list of phases has no other structure of this formula, so none was compared.", "r²SCAN can give a metal moments that are too large, or that the real one lacks, and can choose the wrong order."], "values": {"formation_energy_eV_per_atom": -0.714, "energy_above_hull_meV_per_atom": 48, "cohesive_energy_eV_per_atom": 3.7, "band_gap_eV": 0.0, "states_at_fermi_level_per_eV_per_atom": 0.38, "unenhanced_sommerfeld_coefficient_mJ_per_K2_per_mol_of_atoms": 0.88, "density_g_per_cm3": 6.87, "volume_Å3_per_atom": 22.77, "magnetic_order": "ferromagnetic", "kind_of_order_is_decided_in_this_method": true, "net_moment_μB_per_formula_unit": 3.94, "formation_energy_with_spin_orbit_eV_per_atom": -0.709, "band_gap_with_spin_orbit_eV": 0.0, "states_at_fermi_level_with_spin_orbit_per_eV_per_atom": 0.37, "dimensions_of_bonding": 3, "is_polar": false, "nearest_neighbours_Å": {"Pd–Sb": 2.62, "Mn–Sb": 2.73, "Ca–Sb": 3.37}, "neighbours": {"Ca": "8 Sb (4 at 3.37 and 4 at 3.70 Å), 6 Pd (4 at 3.44 and 2 at 3.58 Å) and 2 Mn at 3.58 Å [1 more Sb at 4.39 Å]", "Mn": "4 Sb at 2.73 Å, 4 Pd at 3.14 Å and 4 Ca at 3.58 Å", "Pd1": "4 Sb at 2.73 Å, 4 Mn at 3.14 Å and 4 Ca at 3.58 Å", "Pd2": "5 Sb (1 at 2.62 and 4 at 2.72 Å) and 4 Ca at 3.44 Å", "Sb1 and Sb2": "4 Pd at 2.72 Å, 4 Sb at 3.14 Å and 4 Ca at 3.70 Å [distorted cuboctahedron]", "Sb3": "3 Pd (1 at 2.62 and 2 at 2.73 Å), 2 Mn at 2.73 Å and 4 Ca at 3.37 Å"}, "lowest_mixture_of_other_formulas": [{"formula": "CaPdSb", "space_group": "Pnma", "share_of_atoms": 0.454, "formation_energy_eV_per_atom": -1.014, "structure_is_from": "the Materials Project"}, {"formula": "MnPdSb", "space_group": "F-43m", "share_of_atoms": 0.272, "formation_energy_eV_per_atom": -0.478}, {"formula": "PdSb2", "space_group": "Pa-3", "share_of_atoms": 0.174, "formation_energy_eV_per_atom": -0.344, "structure_is_from": "the Materials Project"}, {"formula": "Ca21Mn4Sb18", "space_group": "C2/c", "share_of_atoms": 0.1, "formation_energy_eV_per_atom": -1.115, "structure_is_from": "the Materials Project"}], "energy_above_that_mixture_meV_per_atom": 48}, "structure": {"cell": {"a": 4.445, "c": 11.522}, "sites": [["Ca", "2g", 0, 0.5, 0.2436], ["Mn", "1a", 0, 0, 0], ["Pd", "1b", 0.5, 0.5, 0], ["Pd", "2g", 0, 0.5, 0.6356], ["Sb", "1c", 0.5, 0.5, 0.5], ["Sb", "1d", 0, 0, 0.5], ["Sb", "2g", 0, 0.5, 0.8629]], "relaxed_in": "r²SCAN", "before_relaxation": {"source": "a calculated one from the Alexandria database", "space_group": "P-4m2", "cell": {"a": 4.49, "c": 11.433}, "sites": [["Ca", "2g", 0, 0.5, 0.2418], ["Mn", "1a", 0, 0, 0], ["Pd", "1b", 0.5, 0.5, 0], ["Pd", "2g", 0, 0.5, 0.6375], ["Sb", "1c", 0.5, 0.5, 0.5], ["Sb", "1d", 0, 0, 0.5], ["Sb", "2g", 0, 0.5, 0.867]]}}, "notes_on_the_results": {"notes": ["The formation energy is relative to fcc Ca, antiferromagnetic δ-Mn (lower in r²SCAN than its usual form), fcc Pd (ferromagnetic in r²SCAN, unlike the real metal; the moments lower that metal by about 10 meV per Pd atom) and rhombohedral Sb."]}, "run_times": {"relaxation_and_ground_state": ["The learned potential PET-OMat, first guess at the structure, which DFT may not use (10 atoms): 12 s on 4 vCPUs (AMD EPYC).", "r²SCAN single point, 6 runs (spin-polarised): from 14 s (10 atoms, 36 k-points) to 50 s (20 atoms, 64 k-points, light settings) on 4 vCPUs (AMD EPYC), summing to 3.4 min.", "r²SCAN single point, 6 runs (spin-polarised): from 17 s (10 atoms, 384 k-points) to 66 s (40 atoms, 50 k-points, light settings) on 16 vCPUs (AMD EPYC), summing to 3.7 min.", "r²SCAN relaxation, 2 runs (spin-polarised, 5 steps): 20 s (10 atoms, 196 k-points) and 86 s (20 atoms, 112 k-points) on 16 vCPUs (AMD EPYC).", "r²SCAN single point with band energies (10 atoms, 512 k-points, bands at 121 k-points, spin-polarised): 49 s on 16 vCPUs (AMD EPYC).", "r²SCAN single point with density of states (10 atoms, 147 k-points, 1,176-point k-mesh for the density of states, spin-polarised): 26 s on 16 vCPUs (AMD EPYC).", "r²SCAN+SOC single point with density of states (10 atoms, 147 k-points, 1,176-point k-mesh for the density of states): 80 s on 16 vCPUs (AMD EPYC).", "Together these used 2.4 vCPU-hours."]}}